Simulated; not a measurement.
{"formula": "C5H6ClN3", "space_group": "P2_1/c", "property": "Bader charges", "method": {"name": "r²SCAN+rVV10, with Bader's analysis of the density", "program": "our DFT code", "known_error": "In our tests on over 100 crystals, our DFT code's and VASP's mean charges of an element differed by 0.01 e in the median, and by about 0.3 e at most, in perchlorates, where our DFT code's match a calculation with all the electrons."}, "notes": ["Sites are numbered by element in the order of the structure's list, and are given only where an element's atoms differ by 0.05 e or more.", "A Bader charge is not an oxidation state: in a salt it's usually smaller, and in an alloy it also counts how the atoms share the space.", "Our own script averages the atoms' charges, and gives any maximum of the density on a bond between two like atoms of a non-metal or metalloid to those atoms.", "The remaining notes are on the crystal's structure and ground state.", "In a crystal of molecules, the gap in r²SCAN+rVV10 was typically 35 to 45% narrower than by G₀W₀ in our tests."], "structure": {"cell": {"a": 11.508, "b": 3.751, "c": 13.732, "beta": 104.25}, "sites": [["C", "4e", 0.11, 0.0986, 0.1152], ["C", "4e", 0.1296, 0.561, 0.7097], ["C", "4e", 0.2039, 0.1193, 0.0701], ["C", "4e", 0.2429, 0.6917, 0.7525], ["C", "4e", 0.3179, 0.5161, 0.6192], ["H", "4e", 0.0231, 0.206, 0.0776], ["H", "4e", 0.0581, 0.5852, 0.7477], ["H", "4e", 0.262, 0.676, 0.325], ["H", "4e", 0.4006, 0.0824, 0.0034], ["H", "4e", 0.4417, 0.0506, 0.8124], ["H", "4e", 0.4951, 0.0806, 0.3701], ["N", "4e", 0.335, 0.6722, 0.7093], ["N", "4e", 0.4131, 0.0183, 0.0774], ["N", "4e", 0.4775, 0.158, 0.8817], ["Cl", "4e", 0.1842, 0.1941, 0.4515]], "relaxed_in": "r²SCAN+rVV10", "starting_structure": "a measured one from the Crystallography Open Database"}, "values": {"mean_charges_e": {"C": 0.34, "H": 0.25, "N": -0.99, "Cl": -0.26}, "charges_of_unlike_sites_e": {"C1": 0.01, "C2": -0.02, "C3": 0.05, "C4": 0.54, "C5": 1.11, "H1": 0.09, "H2": 0.05, "H3": 0.07, "H4": 0.48, "H5": 0.42, "H6": 0.4, "N1": -1.31, "N2": -0.92, "N3": -0.73}, "mean_basin_volumes_Å3": {"C": 9.2, "H": 4.7, "N": 13.8, "Cl": 27.7}}, "ground_state": {"method": "r²SCAN+rVV10", "program": "our DFT code", "energy_above_hull_meV_per_atom": 318, "magnetic_order": "none"}, "notes_on_the_results": {"notes": ["The remaining notes are on the crystal's structure and ground state.", "Its volume ends 7% smaller than in the measured structure from which it began. The calculation leaves out thermal and zero-point expansion.", "Another structure of this formula, in space group P2_1/c too, made of separate C₅H₆N₃Cl molecules whose atoms are bonded differently, lies 101 meV per atom below the crystal."]}, "run_times": {"this_property": ["Our DFT code, r²SCAN+rVV10 single point with Bader charges (60 atoms, 72 k-points): 54 s on 16 vCPUs (Intel Xeon)."]}}